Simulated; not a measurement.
{"formula": "Ba2AuInO4", "space_group": "P4/mmm", "property": "large polarons", "method": {"name": "r²SCAN, by Fröhlich's model and Feynman's solution of it, from the band masses, the Born charges and the vibrations at Γ", "program": "dft", "known_error": "In our tests on six simple semiconductors and halides, the electrons' coupling lay within 20% of the value that follows from measurements in five (listed by Devreese, arXiv:cond-mat/0004497) and was half of it in CuCl (whose measured phonon we took from memory), and holes, edges of d or f bands and compounds of Pb, Bi or Po weren't tested."}, "notes": ["Spin–orbit coupling is left out. Where an edge is made of the levels of Au or In, other than s levels, it can change that carrier's mass severalfold, and the other values change with the mass.", "Masses are in electron masses, at the polar phonons' energy from each band edge, and α is the Fröhlich coupling. The model leaves out short-range forces, which can trap a carrier whatever its α.", "The remaining notes are on the crystal's structure and ground state.", "The gap of an oxide of Zn, Cd, In or tetravalent Sn in r²SCAN is often half the real one."], "structure": {"cell": {"a": 4.158, "c": 8.535}, "sites": [["Ba", "2g", 0, 0, 0.2753], ["Au", "1c", 0.5, 0.5, 0], ["In", "1d", 0.5, 0.5, 0.5], ["O", "2e", 0, 0.5, 0.5], ["O", "2h", 0.5, 0.5, 0.2343]], "relaxed_in": "r²SCAN", "starting_structure": "a calculated one, made by putting other elements into a structure from the Materials Project or the Crystallography Open Database and relaxing it with the learned potential PET-OMat"}, "values": {"electron_frohlich_coupling": 1.96, "electron_polaron_binding_meV": 76, "electron_polaron_mass_m_e": null, "hole_frohlich_coupling": null, "hole_polaron_binding_meV": null, "hole_polaron_mass_m_e": null, "mean_longitudinal_polar_phonon_meV": 38}, "ground_state": {"method": "r²SCAN", "program": "dft", "energy_above_hull_meV_per_atom": 0, "magnetic_order": "none"}, "notes_on_the_results": {"notes": ["ε∞ is 4.43 and ε₀ is 19.4, and 1/ε∞ − 1/ε₀, as a mean over directions, is 0.174. The longitudinal polar modes that screen most lie between 14 and 85 meV. One mean stands for them only roughly.", "Electrons, at Γ: the conductivity mass is 0.31, and α uses ⟨√m⟩² = 0.32. Summed over the polar modes, α is 1.96, and with a mean phonon of 38 meV the length √(ħ/2mω) is 17.8 Å. The polaron is bound by 76.1 meV, and its mass is 0.46. Another valley at X, 0.05 eV further from the gap, is left out. By another interpolation of the bands, summed over the whole zone with any other valleys, the conductivity mass is about 0.37 instead, so the polaron's mass counts as no value.", "Holes, at M: by our interpolation, one of their bands is flat, or curves the other way, in some direction, so no mass is given, and the model isn't applied.", "Each band within 0.12 eV of an edge is calculated out to 0.4 Å⁻¹ from it, and interpolated smoothly between the calculated directions. The conductivity mass is from the carriers' mean squared speed in those bands, by Boltzmann's weights. Their kT is set to two fifths of the phonons' energy, so that a parabolic band's current would be carried at that energy.", "For the coupling and the range of masses, a band is taken as a parabola in each direction, which understates α and the polaron's mass where it flattens further out. Where it doesn't reach the phonons' energy, the parabola is fitted where it comes nearest to that, and is rough. In the coupling, a split-off band counts by its Boltzmann factor at 300 K, or is left out if it's over 0.04 eV away and flat in some direction. A polaron's mass is the conductivity mass times the factor that Feynman's whole solution gives for the ellipsoid that best fits its band."]}, "run_times": {"this_property": ["r²SCAN DFPT Γ-point phonons, permittivity and Born charges with their ground state (8 atoms, 100 k-points, further k-points of its own for the field's response): 96 s on 4 vCPUs (Intel Xeon Platinum 8259CL).", "r²SCAN single point with band energies, 6 runs (8 atoms, 64 k-points): from 6 s (bands at 4 k-points) to 12 s (bands at 49 k-points) on 4 vCPUs (AMD EPYC), summing to 48 s.", "r²SCAN single point with band energies (8 atoms, 64 k-points, bands at 169 k-points): 13 s on 4 vCPUs (Intel Xeon).", "Together these used 10 vCPU-minutes."]}}